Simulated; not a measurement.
{"formula": "La2Ni2In", "space_group": "Pbam", "property": "dilute substitutional solute", "of": {"solute": "Mn"}, "method": {"name": "r²SCAN supercell, relaxed in a fixed cell and corrected for its strain", "program": "dft", "known_error": "In pure non-magnetic metals, plain r²SCAN missed 22 measured heats of solution by 0.13 eV on average and up to 0.5, 32 changes of volume by 0.6 Å³ and up to 3.8, with transition metals' the worst, and 18 bindings with a vacancy by 0.07 eV and up to 0.2, and all three heats at saturation were 0.3 to 0.7 eV too high; no compound was checked."}, "notes": ["One atom of Mn took the place of one of In or Ni or La in a supercell of 80 atoms that repeats every 10.9 Å, and the atoms were relaxed in the fixed cell. Each of five unlike sites was calculated.", "An element's sites are numbered in the order in which the structure lists them."], "structure": {"cell": {"a": 7.619, "b": 15.439, "c": 3.889}, "sites": [["La", "4g", 0.1099, 0.2162, 0], ["La", "4g", 0.2445, 0.9641, 0], ["Ni", "4h", 0.0551, 0.0744, 0.5], ["Ni", "4h", 0.1912, 0.8185, 0.5], ["In", "4h", 0.0737, 0.6284, 0.5]], "relaxed_in": "r²SCAN", "starting_structure": "a calculated one from the Materials Project"}, "values": {"replaces": "In", "heat_of_solution_from_its_element_eV": 0.27, "chemical_potential_of_the_replaced_atom_for_that_heat_from_its_element_eV": -1.18, "heat_of_solution_at_saturation_eV": 0.54, "change_of_volume_Å3_per_solute_atom": -3.5, "solute_moment_μB": 4.3}, "ground_state": {"method": "r²SCAN", "program": "dft", "energy_above_hull_meV_per_atom": 0, "magnetic_order": "none"}, "notes_on_the_results": {"notes": ["Its heat of solution on In is 0.27 eV, counted from antiferromagnetic δ-Mn (space group Im-3m, lower in r²SCAN than its usual form). That is for the growth of the host that favours the solute most, with a chemical potential, counted from the element at 0 K, of −1.18 eV for In, in equilibrium with solid LaNi from the Materials Project. The heat would be 0.49 eV on Ni1, 0.52 eV on Ni2, 1.20 eV on La1 and 1.28 eV on La2, in the growth that favours each. So those differences needn't be site preferences. The Mn prefers the site of In to that of Ni1 by 0.27 eV where the host is grown poorest in In, the site of In to that of Ni1 by 0.22 eV where it is poorest in Ni, and the site of In to that of Ni1 by 0.17 eV where it is poorest in La. At saturation the heat on In is 0.54 eV, with chemical potentials, counted from the elements at 0 K, of −0.26 eV for Mn and −1.18 eV for In, in equilibrium with solid LaNi from the Materials Project, solid MnNi from the Materials Project and solid La₁₂Ni₆In (structure by analogy). That heat depends on how stable solid La₁₂Ni₆In really is, for which only a predicted structure was used. The higher the heat at saturation, the less dissolves.", "With the Mn on In, relaxing moves the nearest atoms: 3 Ni by 0.14 Å inwards on average; 8 La by 0.01 Å inwards on average. The Mn ends 0.11 Å off the site, and as nearest neighbours has 3 Ni at 2.82 to 2.86 Å and 8 La at 3.32 to 3.54 Å. By the cell's stress and the host's bulk modulus, each atom of Mn would shrink the crystal by 3.5 Å³, or 15% of a mean atom's volume. The Mn has a moment of 4.30 μB. A real solute's may fluctuate or be screened, which this calculation can't show, and its size and heat depend on it. The cell has a net moment of 4.51 μB, along the solute's. The host's largest moments, up to 0.11 μB, are on 1 Ni at 2.9 Å, 1 Ni at 3.0 Å and 1 Ni at 3.1 Å from the solute's site.", "On Ni1 the Mn would change the volume by +8.9 Å³, has a moment of 3.61 μB, and has 2 Ni at 2.42 Å. On Ni2 it would change the volume by +8.9 Å³, has a moment of 3.70 μB, and has 1 Ni at 2.43 Å, 2 In at 3.02 Å and 4 La at 3.09 to 3.12 Å. On La1 it would change the volume by −18.0 Å³, has a moment of 4.19 μB, and has 6 Ni at 2.71 to 2.75 Å and 4 In at 3.16 to 3.20 Å. On La2 it would change the volume by −16.1 Å³, has a moment of 4.23 μB, and has 6 Ni at 2.73 to 2.77 Å and 4 In at 3.27 to 3.30 Å.", "No site between the atoms was calculated. Each cell was relaxed again after the Mn had been pushed 0.3 Å off its place, so that no symmetry could hold it. That gained no more than 0.02 eV. A lower form may still have been missed. Zero-point motion and the entropy of vibrations are left out."]}, "run_times": {"this_property": ["Choice of a supercell: 2 s on 16 vCPUs (AMD EPYC).", "r²SCAN single point, 12 runs: from 48 s (20 atoms, 432 k-points) to 10 min (80 atoms, 108 k-points) on 16 vCPUs, summing to 51 min.", "r²SCAN single point, 5 runs (80 atoms, 108 k-points, spin-polarised): 8.1 to 22 min each on 32 vCPUs, summing to 76 min.", "r²SCAN relaxation in a fixed cell, 20 runs (80 atoms, 8 k-points): from 73 s (4 steps) to 5.4 min (spin-polarised, 5 steps) on 16 vCPUs, summing to 63 min.", "Together these used 71 vCPU-hours.", "Its runs, timed or not, include those on the perfect crystal, but not any shared ones behind its elements' energies and its competing phases."]}}